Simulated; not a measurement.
{"formula": "GaN", "space_group": "F-43m", "property": "point defect", "of": {"defect": "Ga vacancy"}, "method": {"name": "HSE06 supercell at one k-point, with the atoms held where r²SCAN left them after a search in PBEsol, and corrected for its size", "program": "VASP 6.6.1, with our DFT code for the band gap and the permittivities, and pydefect 0.10.1 for the correction", "known_error": "This sort of defect wasn't checked systematically, but donors' levels deeper than 0.1 eV were 0.3 eV from measured ones on average, and anion vacancies' 0.5 eV; it binds localised holes less deeply than our study in r²SCAN, by up to 2 eV in the widest gaps."}, "notes": ["At a charge of −1 or above, the vacancy's holes can bond the anions around it in many ways. So further starting structures brought those anions together, or moved one towards the empty site. The most promising new structures, if any, were also relaxed in r²SCAN, and count where it finds them clearly lower. A still lower one isn't ruled out.", "The remaining notes are on the crystal's structure and ground state.", "The gap in r²SCAN is typically 20 to 30% too narrow, by our tests."], "caution": "Some of these results are doubtful; see the notes after them.", "values": {"host_band_gap_eV": 3.0, "stable_charges": null, "transition_levels": [{"charges": "+3/0", "above_valence_band_eV": null, "below_conduction_band_eV": null}, {"charges": "0/-1", "above_valence_band_eV": 1.56, "below_conduction_band_eV": 1.44}, {"charges": "-1/-2", "above_valence_band_eV": 2.14, "below_conduction_band_eV": 0.86}, {"charges": "-2/-3", "above_valence_band_eV": 2.64, "below_conduction_band_eV": 0.37}]}, "structure": {"cell": {"a": 4.498}, "sites": [["Ga", "4a", 0, 0, 0], ["N", "4c", 0.25, 0.25, 0.25]], "relaxed_in": "r²SCAN", "starting_structure": "a calculated one from the Open Quantum Materials Database"}, "ground_state": {"method": "r²SCAN", "program": "our DFT code", "energy_above_hull_meV_per_atom": 7, "magnetic_order": "none"}, "repeats": [{"of": "the study of a defect in HSE06", "report": ["Where the record gives no value, any figure that this repeat has for it isn't a value either.", "Our DFT code repeated one HSE06 run for each charge that counts, on the structure that was picked from VASP's runs, with its own PAW files. Counting from the valence-band top, it has (+3/0) at 0.71 eV (0.73 eV); (0/−1) at 1.54 eV (1.56 eV); (−1/−2) at 2.12 eV (2.14 eV); (−2/−3) at 2.62 eV (2.64 eV). VASP's values are in brackets. The gap, the step from the supercell's k-point to the true valence-band top and the permittivity weren't repeated. Our DFT code's orbitals weren't examined, so VASP's runs decide which states count.", "The repeat doesn't remove any doubt that the notes give."], "run_times": {"this_calculation": ["Our DFT code, HSE06 single point, 7 runs (1 k-point): from 25 s (53 atoms, charged cell) to 61 s (53 atoms, spin-polarised) on 16 vCPUs (AMD EPYC), summing to 4.9 min.", "pydefect, finite-size charge corrections, 6 runs: 2 to 3 s each on 4 vCPUs, summing to 13 s.", "Our DFT code, HSE06 single point (53 atoms, 1 k-point, charged cell): 25 s on 16 vCPUs (AMD EPYC).", "Our DFT code, r²SCAN single point with band energies (2 atoms, 9×9×9 k-mesh, bands at 26 k-points): 4 s on 4 vCPUs (AMD EPYC).", "Together these used 86 vCPU-minutes."]}}], "notes_on_the_results": {"notes": ["Charges from +3 to −3 were calculated, in a supercell of 54 atoms whose images lie 9.5 Å apart. There, at one mean-value k-point, away from Γ, VASP relaxed 40 defect structures with PBEsol, and then, with r²SCAN, the best at each charge that the defect held. A relaxation stops, often at its first step in the second functional, once it is predicted to gain under 4 meV more in the first or 8 meV in the second, and that gain is counted. One that runs out of steps may have up to 50 meV left. The size correction (after Kumagai and Oba) uses a static permittivity of 9.9.", "VASP then ran HSE06 on eight of the defect's structures and on the perfect cell, with the atoms held. Those are the states that were stable in r²SCAN or might become so, and the hybrid hasn't tested any other charge. The valence-band top is the perfect cell's highest level, moved by r²SCAN's step from its k-point to the true top, and the gap of 3.0 eV is HSE06's by our DFT code.", "The study in r²SCAN has these doubts. The closed shell at a charge of +1 came out unstable beside a stable open one, from whose structure it wasn't started. So a lower form or spin of it may have been missed, and its energy and levels aren't settled. The hybrid ran only on its structures, so a level beside a charge of +1 isn't settled here either.", "As the Fermi level rises through the gap, the defect's charge seems to go from +3 to 0, then −1, then −2, then −3. (+3/0) isn't settled, and came out 0.73 eV above the valence-band top and 2.28 eV below the conduction-band bottom. It takes more than one electron at once (negative U), and there the charge +2 lies 0.28 eV higher and +1 lies 0.76 eV higher. (0/−1) lies 1.56 eV above the valence-band top and 1.44 eV below the conduction-band bottom. (−1/−2) lies 2.14 eV above the valence-band top and 0.86 eV below the conduction-band bottom. (−2/−3) lies 2.64 eV above the valence-band top and 0.37 eV below the conduction-band bottom.", "Counting from the valence-band top, the study from r²SCAN's energies, in the same gap, has (+3/0) at 0.47 eV; (0/−1) at 1.48 eV; (−1/−2) unsettled at 2.12 eV; (−2/−3) at 2.77 eV. That study's energy at a charge of −2 isn't plain r²SCAN's, whose self-interaction tends to spread a carrier. The trapped hole's energy is taken from its orbital, as calculated in the same structure without that carrier. Not all of that study's levels are settled.", "At a charge of −3, its 4 nearest N (at first 1.95 Å away) move about 0.1 Å outwards. At a charge of −2, with one unpaired electron and 64% of the atoms' spin on one N, its 4 nearest N (at first 1.95 Å away) move about 0.1 Å outwards. At a charge of −1, with two unpaired electrons and 59% of the atoms' spin on two N, its 4 nearest N (at first 1.95 Å away) move about 0.15 Å outwards. At a charge of 0, with three unpaired electrons and 81% of the atoms' spin on four N, its 4 nearest N (at first 1.95 Å away) move about 0.2 Å outwards. At a charge of +3, one N atom nearby moves 2.1 Å, into the empty site, and then has 3 N at 1.51 to 1.56 Å.", "With self-interaction taken out, the study in r²SCAN traps a hole 2.77 eV from the valence-band top, at a charge of −2. Methods can differ by half an eV or more on such a carrier, even on one structure.", "Each charge's spin was chosen at a k-point that splits degenerate levels, and in PBEsol unless another came close there, so a higher one may be the true one. At a charge of +3 it has in effect become N on Ga's site beside a vacancy of N. No barrier to that change was calculated, so a plain vacancy may persist, with other levels. Only the nearest neighbours are listed, so longer bonds may be left out.", "HSE06 often makes so wide a gap too narrow, by a few tenths of an eV or, in the widest, by over 2 eV, so levels may lie further from one edge or both than is given, and one just inside the true gap may be missed.", "The remaining notes are on the crystal's structure and ground state.", "The crystal lies 7 meV per atom above another structure of this formula, one from the Materials Project in space group P6_3mc."]}, "run_times": {"this_property": ["Our DFT code, r²SCAN single point (2 atoms, 7×7×7 k-mesh): 3 s on 4 vCPUs (Intel Xeon 6975P-C).", "Our DFT code, HSE06 single point (2 atoms, 7×7×7 k-mesh): 2 s on 16 vCPUs (AMD EPYC).", "Our DFT code, r²SCAN single point with band energies (2 atoms, 9×9×9 k-mesh, bands at 4 k-points): 5 s on 4 vCPUs (AMD EPYC).", "Our DFT code, r²SCAN DFPT Γ-point phonons, permittivity and Born charges with their ground state (2 atoms, 9×9×9 k-mesh, further k-points of its own for the field's response): 14 s on 4 vCPUs (Intel Xeon Platinum 8124M).", "pydefect, finite-size charge corrections, 51 runs: 2 to 3 s each on 4 vCPUs (AMD EPYC), summing to 1.8 min.", "Its runs, timed or not, include those on the perfect crystal, and the semilocal search for the defect's structures."]}}